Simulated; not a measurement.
{"formula": "Sr3(BO3)P", "space_group": "P6_3/mmc", "property": "surface energy and band edges", "of": {"face": "(0 0 0 1)", "terminations": ["half a plane of Sr, with P at 1.29 Å beneath it as cut", "half a plane of Sr, with SrBO3 at 1.90 Å beneath it as cut"]}, "method": {"name": "r²SCAN on a slab", "program": "dft"}, "notes": ["The cut leaves half of one plane on each side, and a face that ends in a whole plane can have very different values.", "The cut breaks 10.4 Sr–P (3.19 to 3.30 Å) and 6.3 Sr–O (2.52 Å) bonds per nm², for the two new faces together.", "The slab's two sides differ, so its energy and stress are their means, and any pair of numbers is in the order of the terminations.", "The slab is bare and stoichiometric. A learned potential (PET-OMat) chose its cut.", "The remaining notes are on the crystal's structure and ground state.", "The gap in r²SCAN is typically 20 to 30% too narrow, by our tests."], "caution": "Some of these results are doubtful; see the notes after them.", "values": {"mean_surface_energy_J_per_m2": null, "ionisation_energy_eV": null, "electron_affinity_eV": null}, "structure": {"cell": {"a": 5.262, "c": 12.742}, "sites": [["Sr", "2b", 0, 0, 0.25], ["Sr", "4f", "1/3", "2/3", 0.6009], ["B", "2c", "1/3", "2/3", 0.25], ["P", "2a", 0, 0, 0], ["O", "6h", 0.4845, 0.969, 0.25]], "relaxed_in": "r²SCAN", "starting_structure": "a measured one from the Crystallography Open Database", "slab": {"atoms": 64, "thickness_A": 25.5, "surface_cell": {"a": 5.26, "b": 9.11, "gamma": 90.0}}}, "ground_state": {"method": "r²SCAN", "program": "dft", "energy_above_hull_meV_per_atom": 0, "magnetic_order": "none"}, "notes_on_the_results": {"notes": ["As cut, the slab has an electric field inside, from a polar cut or from charge that passes between its sides, and it wasn't relaxed. Another termination of this face needn't have one. Such a field tilts a slab's levels, and makes its energy depend on its thickness. So its figures are unreliable, and none is given as a value."], "on_the_method": {"known_error": "None applies, since it gives no value."}}, "run_times": {"this_property": ["The learned potential PET-OMat, first guess at the structure, which DFT may not use (16 atoms): 10 s on 4 vCPUs (AMD EPYC).", "The learned potential PET-OMat, screening and relaxations of candidate slabs, 4 runs (at most 128 atoms): from 54 s (1 face) to 17 min (13 faces) on 16 vCPUs (AMD EPYC), summing to 25 min.", "r²SCAN relaxation in a fixed cell, 6 runs (cell with vacuum): from 22 s (32 atoms, 8 k-points, 6 steps) to 3.8 min (144 atoms, 2 k-points, 12 steps) on 16 vCPUs (AMD EPYC), summing to 11 min.", "r²SCAN single point, 18 runs: from 11 s (16 atoms, 726 k-points) to 4.9 min (80 atoms, 44 k-points, cell with vacuum) on 16 vCPUs (AMD EPYC), summing to 24 min.", "r²SCAN single point, 6 runs: from 10 s (16 atoms, 32 k-points) to 45 s (32 atoms, 8 k-points, cell with vacuum) on 4 vCPUs (AMD EPYC), summing to 2.7 min.", "r²SCAN single point with band energies, 3 runs (cell with vacuum): from 72 s (64 atoms, 24 k-points, bands at 18 k-points) to 7.0 min (160 atoms, 9 k-points, bands at 14 k-points) on 16 vCPUs (AMD EPYC), summing to 12 min.", "r²SCAN single point with band energies, 2 runs (16 atoms, bands at 1 k-point): 11 s (32 k-points) and 12 s (50 k-points) on 4 vCPUs (AMD EPYC).", "HSE06 single point with band energies (16 atoms, 50 k-points, bands at 2 k-points): 19 s on 16 vCPUs (AMD EPYC).", "HSE06 single point, 2 runs (96 atoms, cell with vacuum): 44 min (4 k-points) and 85 min (2 k-points) on 32 vCPUs (AMD EPYC).", "HSE06 single point (32 atoms, 8 k-points, cell with vacuum): 7.6 min on 16 vCPUs (AMD EPYC).", "Together these used 90 vCPU-hours.", "These runs were for 6 cuts of its faces together."]}}